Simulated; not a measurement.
{"formula": "Ta2VSe2S4", "space_group": "R3m", "property": "orbital make-up of the electronic states", "method": {"name": "r²SCAN+rVV10, with Löwdin's projections of the states", "program": "our DFT code", "known_error": "In our tests on 61 crystals, our DFT code and VASP agreed within 0.05 eV on a centre and 1 point on a share nine times in ten, but another choice of orbitals often changes a share by 10 to 60% of itself, and typically moves a centre by 0.1 eV, or by 0.3 for an early metal's d and 0.7 for a metal's p."}, "notes": ["Our DFT code projects the states on free atoms' orbitals, made orthogonal by Löwdin's method, and our own script averages over energy, so counts and shares are approximate.", "A shell's centre is the mean energy of the middle 80% of its filled states, over all its element's atoms, and its marks are the means around their 10% and 90% points. Its count includes its share of the bonds, so a formally empty shell has one too.", "Energies are from the Fermi level, and states are counted down to −17 eV. A shell may have gaps between its marks, so its centre is a mean and needn't be a level. Weight in a distant band can pull a mark far out, and the centre too.", "Densities of states are of both spins, and are converged to about 5%, except beside narrow peaks and in dips. Those at the Fermi level are averaged over about 0.1 eV, so beside a steep edge they take in its tail.", "The rest of the states lies in shells that aren't named, such as most elements' outer s, or in no orbital, as between the atoms. Most metals' empty p shells aren't projected on, so their neighbours' counts and shares take in part of that weight.", "These states are calculated without spin–orbit coupling, which would split Se 4p and Ta 5d.", "The remaining notes are on the crystal's structure and ground state.", "Without a U, r²SCAN+rVV10 can turn an insulating sulfide or selenide with moments into a metal, as r²SCAN did GaV₄S₈ in our tests, though most such metals had no gap in HSE06 either.", "r²SCAN+rVV10 can give a metal moments that are too large, or that the real one lacks, and can choose the wrong order."], "caution": "The crystal's structure or ground state is in some doubt; see the notes after the results.", "values": {"filled_shells": {"Ta 5d": {"electrons_per_atom": 3.8, "centre_eV": null, "lower_mark_eV": null, "upper_mark_eV": -0.5}, "V 3d": {"electrons_per_atom": 3.8, "centre_eV": -2.03, "lower_mark_eV": -5.5, "upper_mark_eV": -0.5}, "Se 4p": {"electrons_per_atom": 4.4, "centre_eV": -2.87, "lower_mark_eV": -5.0, "upper_mark_eV": -1.0}, "S 3p": {"electrons_per_atom": 4.4, "centre_eV": -3.38, "lower_mark_eV": -5.6, "upper_mark_eV": -1.5}}, "states_at_the_fermi_level_per_eV_per_atom": 0.36, "mean_states_per_eV_per_atom_in_ranges_from_the_fermi_level": {"−1.5 to 0 eV": 0.53, "−0.3 to 0 eV": 0.26, "0 to 0.3 eV": 0.37, "0 to 1.5 eV": 0.32}, "shares_at_the_fermi_level_percent": {"Ta 5d": 71, "S 3p": 19, "V 3d": 2, "Se 4p": 1, "the rest": 7}, "states_at_the_fermi_level_per_eV_per_atom_of_its_element": {"Ta 5d": 1.16, "V 3d": 0.078, "Se 4p": 0.019, "S 3p": 0.16}}, "structure": {"cell": {"a": 3.328, "c": 56.117}, "sites": [["Ta", "3a", 0, 0, 0], ["Ta", "3a", 0, 0, 0.4433], ["V", "3a", 0, 0, 0.2211], ["Se", "3a", 0, 0, 0.8596], ["Se", "3a", 0, 0, 0.9159], ["S", "3a", 0, 0, 0.0822], ["S", "3a", 0, 0, 0.1377], ["S", "3a", 0, 0, 0.3056], ["S", "3a", 0, 0, 0.361]], "relaxed_in": "r²SCAN+rVV10", "starting_structure": "a calculated one from the Alexandria database"}, "ground_state": {"method": "r²SCAN+rVV10", "program": "our DFT code", "energy_above_hull_meV_per_atom": 30, "magnetic_order": "ferromagnetic", "kind_of_order_is_decided_in_this_method": false}, "notes_on_the_results": {"notes": ["Part of Ta 5d lies far down, among the s bands, which pull its lower mark down to −10.0 eV, and can pull its centre too, which comes out at −3.59 eV, so neither is given as a value.", "Within 1.5 eV of the Fermi level the density of states, per eV and atom and averaged over about 0.1 eV, is highest (0.77) at −1.25 eV. Within 1.5 eV of the Fermi level it is lowest (0.17) at the upper end of that range.", "The remaining notes are on the crystal's structure and ground state.", "The crystal's relaxation began in space group P3m1 with 9 atoms in the primitive cell, and didn't keep that symmetry.", "The magnetic order is undecided, since the lowest states are too close to rank with confidence."]}, "run_times": {"this_property": ["Our DFT code, r²SCAN+rVV10 single point with density of states (9 atoms, 12×12×12 k-mesh, 23×23×23 k-mesh for the density of states, spin-polarised): 14 min on 16 vCPUs (AMD EPYC)."]}}